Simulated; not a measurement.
{"formula": "VB2", "space_group": "P6/mmm", "property": "the elastic constants, and the bulk, shear and Young's moduli", "method": {"name": "small strains, starting from the crystal as relaxed in revPBE", "program": "our DFT code", "run_in": "revPBE", "as_run": ["Our DFT code strained the relaxed crystal, in revPBE."], "in_general": "The cell is strained slightly along each independent direction, its atoms are relaxed, and the elastic constants are read from the stresses, in the ground state's own method and magnetic order. The moduli are Hill's means for a dense polycrystal at 0 K. They say how a perfect crystal gives at first, and nothing of when it yields or breaks. Our DFT code, VASP or ABINIT gives the forces and stresses, and our own scripts fit the constants to them. Outside our DFT code they also relax the atoms, and they correct VASP's stress for its cutoff."}, "notes": ["Our DFT code strained the relaxed crystal, in revPBE."], "values": {"bulk_modulus_in_GPa": 275, "shear_modulus_in_GPa": 235, "Young's_modulus_in_GPa": 549}, "structure": {"cell": {"a": 3.008, "c": 3.041}, "sites": [["V", "1a", 0, 0, 0], ["B", "2d", "1/3", "2/3", 0.5]], "relaxed_in": "revPBE", "starting_structure": "a measured one from the Crystallography Open Database"}, "notes_on_the_results": {"notes": ["Elastic constants in GPa (atoms relaxed under strains of about 2%, x along a and y in the plane of a and b): C₁₁ = 665, C₁₂ = 116, C₁₃ = 119, C₃₃ = 469, C₄₄ = 216.", "A polycrystal, by Hill's mean: bulk modulus 275 GPa, shear modulus 235 GPa, Young's modulus 549 GPa, Poisson's ratio 0.17."]}, "run_times": {"this_calculation": ["Our DFT code, revPBE relaxation in a fixed cell for the elastic constants, 2 runs (3 atoms, 24×24×24 k-mesh, 1 step): 2 to 4 s each on 4 vCPUs (AMD EPYC).", "Our DFT code, revPBE relaxation in a fixed cell for the elastic constants, 2 runs (3 atoms, 24×24×24 k-mesh, 3 steps): 8 to 11 s each on 16 vCPUs (AMD EPYC).", "Together these used 5.5 vCPU-minutes."]}}